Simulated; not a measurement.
{"formula": "Ca3Co7B2", "space_group": "R-3m", "property": "magnetic ground state among collinear orders", "method": {"name": "r²SCAN", "program": "dft", "known_error": "On metals of V to Ni other than oxides and halides in our tests, it told rightly whether a magnet has a net moment or is an antiferromagnet in 82 of 96, made strong magnets' net moments 14% too large on average, and gave moments to 13 of 22 that have no magnetic order. Its competing phases and elements may have used any of our builds. Put on one zero, their energies agreed within 0.13 meV per atom in nine of ten, but about one magnetic run in fifty ended in another state."}, "notes": ["The moments are spins alone, and a site's is that within a sphere whose radius is about 0.4 of its atom's shortest bond.", "A label such as Ca2 counts that element's sites, in the structure's order.", "r²SCAN puts the magnetic metals Cr, Fe and Co too low in energy beside many of their compounds, so one that has been made can seem unstable, most of all where that element is among its competing phases.", "Plain r²SCAN's moments in the antiferromagnetic metals that we tested were about right where the measured ones are large, but 1 to 2 μB too high where those are about 2 μB or less. Plain r²SCAN also gives moments, small or large, to many metals that have no magnetic order."], "caution": "Some of these results are doubtful; see the notes after them.", "values": {"magnetic_order": "antiferromagnetic", "kind_of_order_is_decided_in_this_method": true, "net_moment_μB_per_formula_unit": 0.0, "site_moments_μB": {"Ca2": [0.16, -0.16], "Co1": [1.92, -1.92], "Co2": [1.45, -1.45]}, "list_of_orders": [{"order": "the ground state's order (spins opposed in none of the Co2–Co2 pairs at 2.49 Å, all at 2.72 Å and none at 2.75 Å)", "energy_meV_per_magnetic_atom": -21}, {"order": "parallel spins", "energy_meV_per_magnetic_atom": 0}, {"order": "spins opposed in none of the Co2–Co2 pairs at 2.49 Å, 1/3 at 2.72 Å and 2/3 at 2.75 Å", "energy_meV_per_magnetic_atom": 18.3}, {"order": "spins opposed in 2/3 of the Co2–Co2 pairs at 2.49 Å, none at 2.72 Å and 2/3 at 2.75 Å", "energy_meV_per_magnetic_atom": 58}]}, "structure": {"cell": {"a": 5.196, "c": 20.895}, "sites": [["Ca", "3a", 0, 0, 0], ["Ca", "6c", 0, 0, 0.1462], ["Co", "3b", 0, 0, 0.5], ["Co", "18h", 0.1607, 0.8393, 0.4002], ["B", "6c", 0, 0, 0.3292]], "relaxed_in": "r²SCAN", "starting_structure": "a calculated one from the Alexandria database"}, "ground_state": {"method": "r²SCAN", "program": "dft", "energy_above_hull_meV_per_atom": 150}, "notes_on_the_results": {"notes": ["By their coarse meshes of k-points, the list's energies can be several meV off.", "Spins are parallel out to 2.69 Å, and opposed in all of the Co2–Co2 pairs at 2.79 Å and in all at 3.81 Å. The spins form (001) layers 2.1 to 2.8 Å apart, three up and three down.", "This is the lowest state found from 18 collinear starts. The list's distances and energies, per Co, are from rougher runs with fewer k-points, on the structure relaxed from parallel spins. With the two compared states relaxed and with the full k-points, this state lies 26 meV per Co below parallel spins. The list leaves out further states, from +59 up."]}}